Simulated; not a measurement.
{"formula": "Y2IrAgAl4", "space_group": "Amm2", "property": "plasma frequency and Fermi velocity", "method": {"name": "r²SCAN", "program": "The DFT code and BoltzTraP2 26.3.1", "known_error": "In our tests on 28 metals, its plasma frequencies missed the measured ones by 13% in the median and were mostly too high, most of all in the magnets Fe and FeSn, at 1.7 and 2.6 times the measured."}, "notes": ["BoltzTraP2 interpolated the bands from 240 irreducible k-points. The sums over the Fermi surface are at 300 K, without spin–orbit coupling. The plasma frequency is Drude's, unscreened. All electrons are taken to have one mean free path λ, which isn't calculated. Correlations that make electrons heavier are left out."], "values": {"plasma_frequency_eV": 3.64, "rms_fermi_velocity_1e5_m_per_s": 5.21, "resistivity_times_mean_free_path_1e-16_ohm_m2": 20.9, "lowest_plasma_frequency_eV": 2.44, "highest_plasma_frequency_eV": 4.79, "resistivity_times_mean_free_path_along_best_axis_1e-16_ohm_m2": 12.5, "resistivity_times_mean_free_path_along_worst_axis_1e-16_ohm_m2": 44.7}, "structure": {"cell": {"a": 6.953, "b": 4.27, "c": 10.383}, "sites": [["Y", "2a", 0, 0, 0], ["Y", "2b", 0.5, 0, 0.1412], ["Ir", "2a", 0, 0, 0.2796], ["Ag", "2b", 0.5, 0, 0.8585], ["Al", "4c", 0.1886, 0, 0.7154], ["Al", "4c", 0.2981, 0, 0.4244]], "relaxed_in": "r²SCAN", "starting_structure": "a calculated one from the Open Quantum Materials Database"}, "ground_state": {"method": "r²SCAN", "program": "dft", "energy_above_hull_meV_per_atom": 61, "magnetic_order": "none"}, "notes_on_the_results": {"notes": ["The plasma frequency is 4.79 eV along b, 3.30 along c and 2.44 along a, with a root mean square of 3.64. On their own k-mesh, these sums have 0.36 states per eV and atom at the Fermi level.", "The resistivity times λ is 12.5 × 10⁻¹⁶ Ω m² along b, 24.3 along c and 44.7 along a, with a harmonic mean of 20.9."]}, "run_times": {"this_property": ["r²SCAN single point with band energies (8 atoms, 288 k-points, bands at 102 k-points): 31 s on 4 vCPUs (AMD EPYC).", "r²SCAN single point with band energies, 2 runs (8 atoms, 288 k-points): 8 s (bands at 320 k-points) and 12 s (bands at 240 k-points) on 16 vCPUs (AMD EPYC).", "BoltzTraP2, band interpolation and Boltzmann transport, 2 runs (8 atoms, 5 bands): 5 s (102 irreducible k-points) and 5 s (240 irreducible k-points) on 4 vCPUs (AMD EPYC).", "Together these used 8.1 vCPU-minutes."]}}